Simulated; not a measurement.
{"series": "The ions of MoF₄₋ₙ(OH)ₙ, in the gas", "what_changes": "the number of F ligands that OH replaces, n", "about": "These values are gathered from the members' own records, and the series may have further members that aren't given here. A pair of members is compared in the methods that have both. The methods disagree on it if two put it in opposite orders, each by more than any stated margin, and it's otherwise too close to tell if one is within that margin. Signs are counted likewise. A percentage is null where the mean size is within the margin. Agreement between methods doesn't show that they're right.", "quantities": [{"quantity": "the vertical ionisation energy, in eV", "methods_and_checks": ["Single points in PySCF, in a triple-zeta basis with diffuse functions (quadruple zeta for CCSD(T)), on ωB97X-D3(BJ) structures, with a shared spin–orbit shift and, unless the value is vertical, zero-point energy. A member may never have been made. The check that follows covers only the members that are marked as within it. On 24 measured vertical ionisation energies of transition metals' compounds (d⁰ and d¹⁰ halides and oxides, metallocenes and two carbonyls), ωB97M-V is off by a mean of 0.22 eV (2.3%), which passes the limit of 5% that was set beforehand, as do its trends."], "members": [{"member": "MoF4", "note": "CCSD(T) is unsure, since its triples move it by 0.65 eV for this value.", "ωB97M-V": 10.12, "PBE0-D3(BJ)": 10.06, "r²SCAN-D4": 9.62, "B2GP-PLYP-D3(BJ)": 9.91, "CCSD(T)": 10.01}, {"member": "Mo(OH)4", "ωB97M-V": 8.06, "PBE0-D3(BJ)": 7.94, "r²SCAN-D4": 7.62, "B2GP-PLYP-D3(BJ)": 7.76, "CCSD(T)": 7.89}], "agreement": {"margin": 0.05, "all methods": {"on_each_member's_sign": {"agree": 2, "disagree": 0}, "on_each_pair's_order": {"agree": 1, "disagree": 0}}, "PBE0-D3(BJ) against ωB97M-V": {"on_each_member's_sign": {"agree": 2, "disagree": 0}, "on_each_pair's_order": {"agree": 1, "disagree": 0}, "mean_difference": -0.09, "mean_absolute_difference_as_percent_of_the_mean_size": 1.0, "mean_absolute_difference_in_changes_between_members_as_percent_of_their_mean_size": 2.9}, "r²SCAN-D4 against ωB97M-V": {"on_each_member's_sign": {"agree": 2, "disagree": 0}, "on_each_pair's_order": {"agree": 1, "disagree": 0}, "mean_difference": -0.47, "mean_absolute_difference_as_percent_of_the_mean_size": 5.2, "mean_absolute_difference_in_changes_between_members_as_percent_of_their_mean_size": 2.9}, "B2GP-PLYP-D3(BJ) against ωB97M-V": {"on_each_member's_sign": {"agree": 2, "disagree": 0}, "on_each_pair's_order": {"agree": 1, "disagree": 0}, "mean_difference": -0.255, "mean_absolute_difference_as_percent_of_the_mean_size": 2.8, "mean_absolute_difference_in_changes_between_members_as_percent_of_their_mean_size": 4.4}, "CCSD(T) against ωB97M-V": {"on_each_member's_sign": {"agree": 2, "disagree": 0}, "on_each_pair's_order": {"agree": 1, "disagree": 0}, "mean_difference": -0.14, "mean_absolute_difference_as_percent_of_the_mean_size": 1.5, "mean_absolute_difference_in_changes_between_members_as_percent_of_their_mean_size": 2.9}}}, {"quantity": "the adiabatic ionisation energy, in eV", "methods_and_checks": ["Single points in PySCF, in a triple-zeta basis with diffuse functions (quadruple zeta for CCSD(T)), on ωB97X-D3(BJ) structures, with a shared spin–orbit shift and, unless the value is vertical, zero-point energy. A member may never have been made. Each ion has the lowest form that any start reached. Other isomers weren't searched for, and may lie lower. The check that follows covers only the members that are marked as within it. On 23 measured adiabatic ionisation energies of transition metals' compounds (small oxides, carbonyls, Cp compounds and three monofluorides), ωB97M-V is off by a mean of 0.22 eV (2.9%), which passes the limit of 5% that was set beforehand, as do its trends."], "members": [{"member": "MoF4", "ωB97M-V": 9.56, "PBE0-D3(BJ)": 9.48, "r²SCAN-D4": 9.19, "B2GP-PLYP-D3(BJ)": 9.46, "CCSD(T)": 9.53}, {"member": "Mo(OH)4", "ωB97M-V": 7.13, "PBE0-D3(BJ)": 7.01, "r²SCAN-D4": 6.84, "B2GP-PLYP-D3(BJ)": 6.95, "CCSD(T)": 7.08}], "agreement": {"margin": 0.05, "all methods": {"on_each_member's_sign": {"agree": 2, "disagree": 0}, "on_each_pair's_order": {"agree": 1, "disagree": 0}}, "PBE0-D3(BJ) against ωB97M-V": {"on_each_member's_sign": {"agree": 2, "disagree": 0}, "on_each_pair's_order": {"agree": 1, "disagree": 0}, "mean_difference": -0.1, "mean_absolute_difference_as_percent_of_the_mean_size": 1.2, "mean_absolute_difference_in_changes_between_members_as_percent_of_their_mean_size": 1.6}, "r²SCAN-D4 against ωB97M-V": {"on_each_member's_sign": {"agree": 2, "disagree": 0}, "on_each_pair's_order": {"agree": 1, "disagree": 0}, "mean_difference": -0.33, "mean_absolute_difference_as_percent_of_the_mean_size": 4.0, "mean_absolute_difference_in_changes_between_members_as_percent_of_their_mean_size": 3.3}, "B2GP-PLYP-D3(BJ) against ωB97M-V": {"on_each_member's_sign": {"agree": 2, "disagree": 0}, "on_each_pair's_order": {"agree": 1, "disagree": 0}, "mean_difference": -0.14, "mean_absolute_difference_as_percent_of_the_mean_size": 1.7, "mean_absolute_difference_in_changes_between_members_as_percent_of_their_mean_size": 3.3}, "CCSD(T) against ωB97M-V": {"on_each_member's_sign": {"agree": 2, "disagree": 0}, "on_each_pair's_order": {"agree": 1, "disagree": 0}, "mean_difference": -0.04, "mean_absolute_difference_as_percent_of_the_mean_size": 0.5, "mean_absolute_difference_in_changes_between_members_as_percent_of_their_mean_size": 0.8}}}, {"quantity": "the adiabatic electron affinity, in eV", "methods_and_checks": ["Single points in PySCF, in a triple-zeta basis with diffuse functions (quadruple zeta for CCSD(T)), on ωB97X-D3(BJ) structures, with a shared spin–orbit shift and, unless the value is vertical, zero-point energy. A member may never have been made. Each ion has the lowest form that any start reached. Other isomers weren't searched for, and may lie lower. The check that follows covers only the members that are marked as within it. On 36 measured adiabatic electron affinities of transition metals' compounds (mostly oxides and carbonyls, with only two halides), ωB97M-V is off by a mean of 0.20 eV (9.8%), which passes the limit of 12% that was set beforehand, as do its trends."], "members": [{"member": "MoF4", "ωB97M-V": 2.45, "PBE0-D3(BJ)": 2.32, "r²SCAN-D4": 2.22, "B2GP-PLYP-D3(BJ)": 2.4, "CCSD(T)": 2.54}, {"member": "Mo(OH)4", "note": "The doublet of Mo(OH)4⁻ lies too close to its quartet to be sure of its spin.", "ωB97M-V": 0.86, "PBE0-D3(BJ)": 0.71, "r²SCAN-D4": 0.68, "B2GP-PLYP-D3(BJ)": 0.77, "CCSD(T)": 0.91}], "agreement": {"margin": 0.05, "all methods": {"on_each_member's_sign": {"agree": 2, "disagree": 0}, "on_each_pair's_order": {"agree": 1, "disagree": 0}}, "PBE0-D3(BJ) against ωB97M-V": {"on_each_member's_sign": {"agree": 2, "disagree": 0}, "on_each_pair's_order": {"agree": 1, "disagree": 0}, "mean_difference": -0.14, "mean_absolute_difference_as_percent_of_the_mean_size": 8.5, "mean_absolute_difference_in_changes_between_members_as_percent_of_their_mean_size": 1.3}, "r²SCAN-D4 against ωB97M-V": {"on_each_member's_sign": {"agree": 2, "disagree": 0}, "on_each_pair's_order": {"agree": 1, "disagree": 0}, "mean_difference": -0.205, "mean_absolute_difference_as_percent_of_the_mean_size": 12.4, "mean_absolute_difference_in_changes_between_members_as_percent_of_their_mean_size": 3.1}, "B2GP-PLYP-D3(BJ) against ωB97M-V": {"on_each_member's_sign": {"agree": 2, "disagree": 0}, "on_each_pair's_order": {"agree": 1, "disagree": 0}, "mean_difference": -0.07, "mean_absolute_difference_as_percent_of_the_mean_size": 4.2, "mean_absolute_difference_in_changes_between_members_as_percent_of_their_mean_size": 2.5}, "CCSD(T) against ωB97M-V": {"on_each_member's_sign": {"agree": 2, "disagree": 0}, "on_each_pair's_order": {"agree": 1, "disagree": 0}, "mean_difference": 0.07, "mean_absolute_difference_as_percent_of_the_mean_size": 4.2, "mean_absolute_difference_in_changes_between_members_as_percent_of_their_mean_size": 2.5}}}, {"quantity": "the peak of the total cross section for ionisation by electrons, in Å²", "methods_and_checks": ["The binary-encounter-Bethe (BEB) model, on PySCF's Hartree–Fock orbitals with its threshold moved to DFT's ionisation energy, or on G₀W₀'s levels from ωB97X-D3(BJ). Both have core potentials beyond Ne. On 1 measured peak cross section of a transition metal's compound, BEB on Hartree–Fock's levels is off by 0.30 Å² (2.0%), but that is too few to judge."], "members": [{"member": "MoF4", "BEB on Hartree–Fock's levels": 7.47, "BEB on G₀W₀'s levels": 9.13}, {"member": "Mo(OH)4", "BEB on Hartree–Fock's levels": 11.1, "BEB on G₀W₀'s levels": 13.7}], "agreement": {"BEB on G₀W₀'s levels against BEB on Hartree–Fock's levels": {"on_each_member's_sign": {"agree": 2, "disagree": 0}, "on_each_pair's_order": {"agree": 1, "disagree": 0}, "mean_difference": 2.13, "mean_absolute_difference_as_percent_of_the_mean_size": 22.9, "mean_absolute_difference_in_changes_between_members_as_percent_of_their_mean_size": 25.9}}}, {"quantity": "the mean static electronic polarisability, in Å³", "methods_and_checks": ["ωB97M-V without its VV10 term, in PySCF, with all electrons in x2c-TZVPPall and diffuse functions. The polarisability is the electronic part alone, from the dipole in small static fields. The check that follows covers only the members that are marked as within it. On 16 measured polarisabilities (of hydrides, halides, three metallocenes and OsO4), ωB97M-V is off by a mean of 0.31 Å³ (3.6%), which passes the limit of 6% that was set beforehand, as do its trends."], "members": [{"member": "MoF4", "ωB97M-V": 5.59}, {"member": "Mo(OH)4", "ωB97M-V": 8.71}]}]}